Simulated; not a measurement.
{"formula": "Sr3CeTh2P6", "space_group": "C2/m", "property": "orbital make-up of the electronic states", "method": {"name": "r²SCAN+rVV10, with Löwdin's projections of the states", "program": "our DFT code", "known_error": "In our tests on 61 crystals, our DFT code and VASP agreed within 0.05 eV on a centre and 1 point on a share nine times in ten, but another choice of orbitals often changes a share by 10 to 60% of itself, and typically moves a centre by 0.1 eV, or by 0.3 for an early metal's d and 0.7 for a metal's p."}, "notes": ["Our DFT code projects the states on free atoms' orbitals, made orthogonal by Löwdin's method, and our own script averages over energy, so counts and shares are approximate.", "A shell's centre is the mean energy of the middle 80% of its filled states, over all its element's atoms, and its marks are the means around their 10% and 90% points. Its count includes its share of the bonds, so a formally empty shell has one too.", "The shares of the highest filled and the lowest empty state are means over any states that are degenerate with them. Those within 0.3 eV can differ, since a flatter band nearby can outweigh that state.", "In reality the 5f states of Th are much changed by spin–orbit coupling and by correlation, which are left out, so their figures are only a rough guide.", "The rest of the states lies in shells that aren't named, such as most elements' outer s, or in no orbital, as between the atoms. Most metals' empty p shells aren't projected on, so their neighbours' counts and shares take in part of that weight.", "The empty d shell of Sr is projected on for the shares, and not for the counts.", "The d shells of Sr, Ce and Th are wide enough to take in part of the neighbours' states, so their weight in the filled states can be too high.", "The f shell of Th is empty in the free atom, so its count is mixed in from other states, and its weight in the filled states depends much on the projection.", "These states are calculated without spin–orbit coupling, which would split Ce 4f, Th 5f and Th 6d.", "The remaining notes are on the crystal's structure and ground state.", "r²SCAN leaves the 4f electron of trivalent Ce at the Fermi level, which can make an insulator a metal. A partly filled 4f shell has several states in r²SCAN, and a calculation can end in one that is up to 0.1 eV per atom above the lowest."], "caution": "The crystal's structure or ground state is in some doubt; see the notes after the results.", "structure": {"cell": {"a": 7.339, "b": 12.713, "c": 7.398, "beta": 109.31}, "sites": [["Sr", "2a", 0, 0, 0], ["Sr", "4g", 0, 0.3332, 0], ["Ce", "2d", 0, 0.5, 0.5], ["Th", "4h", 0, 0.1666, 0.5], ["P", "4i", 0.2448, 0, 0.723], ["P", "8j", 0.2393, 0.3352, 0.7235]], "relaxed_in": "r²SCAN+rVV10", "starting_structure": "a calculated one from the Alexandria database"}, "values": {"filled_shells": {"Ce 5d": {"electrons_per_atom": 2.2, "centre_eV": null, "lower_mark_eV": null, "upper_mark_eV": -0.8}, "Ce 4f": {"electrons_per_atom": 1.0, "centre_eV": -0.52, "lower_mark_eV": -1.4, "upper_mark_eV": -0.2}, "Th 6d": {"electrons_per_atom": 2.5, "centre_eV": null, "lower_mark_eV": null, "upper_mark_eV": -0.9}, "Th 5f": {"electrons_per_atom": 0.5, "centre_eV": -0.8, "lower_mark_eV": -4.1, "upper_mark_eV": -0.3}, "P 3p": {"electrons_per_atom": 4.2, "centre_eV": -1.24, "lower_mark_eV": -2.4, "upper_mark_eV": -0.4}}, "shares_within_0.3_eV_of_the_valence_band_top_percent": {"P 3p": 66, "Ce 4f": 11, "Th 5f": 9, "Sr 4d": 7, "Th 6d": 2, "Ce 5d": 1, "the rest": 2}, "shares_within_0.3_eV_of_the_conduction_band_bottom_percent": {"Ce 4f": 89, "Th 6d": 3, "Sr 4d": 3, "P 3p": 2, "Th 5f": 1, "Ce 5d": 1, "the rest": 1}, "shares_of_the_highest_filled_state_percent": {"P 3p": 61, "Ce 4f": 25, "Th 5f": 12, "the rest": 1}, "shares_of_the_lowest_empty_state_percent": {"Ce 4f": 81, "Sr 4d": 8, "Th 6d": 7, "Ce 5d": 2, "P 3p": 1, "the rest": 1}}, "ground_state": {"method": "r²SCAN+rVV10", "program": "our DFT code", "energy_above_hull_meV_per_atom": 1, "magnetic_order": "none"}, "notes_on_the_results": {"notes": ["Part of Ce 5d lies far down, among the s bands, which pull its lower mark down to −8.7 eV, and can pull its centre too, which comes out at −2.30 eV, so neither is given as a value.", "Part of Th 6d lies far down, among the s bands, which pull its lower mark down to −8.7 eV, and can pull its centre too, which comes out at −2.48 eV, so neither is given as a value.", "Energies are from the valence-band top, and states are counted down to −12 eV, or −17 for Ce 5d, Th 6d and P 3p. A shell may have gaps between its marks, so its centre is a mean and needn't be a level. Weight in a distant band can pull a mark far out, and the centre too.", "The remaining notes are on the crystal's structure and ground state.", "At its size, the gap in r²SCAN+rVV10 is typically 20 to 40% too narrow, by our tests, and can be under half the real one.", "Its Ce comes out tetravalent, with no moment, which is doubtful in a compound without N, O, F or Cl: in our tests Ce was trivalent in all 30 such compounds that had a gap and a measured structure, though most of their formulas ask for that. So the real crystal, if it exists, may have moments on Ce, and then a narrower gap or none, whatever the method's usual error."]}, "run_times": {"this_property": ["Our DFT code, r²SCAN+rVV10 single point with density of states, 2 runs (12 atoms, 5×5×5 k-mesh, 648-point k-mesh for the density of states): 26 to 54 s each on 16 vCPUs.", "Of these, the runs added for the analysis of the shells (methods run: r²SCAN+rVV10) used 14 vCPU-minutes.", "Of these, the runs added for the analysis of the band edges (methods run: r²SCAN+rVV10) used 6.9 vCPU-minutes.", "A calculation may also rest on runs that weren't added for it."]}}